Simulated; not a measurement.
{"step": "Co(iPr-dad)2* → Co(iPr-dad)* + iPr-dad*", "covered_by": "Cl*, 8 in the cell, or 5.4 a nm²", "abbreviations": {"iPr-dad": "1,4-diisopropyl-1,4-diazabutadiene, C8H16N2"}, "face": "CoSi₂(111)", "about": "Part of a network of reactions for the thermal atomic layer deposition of CoSi2 on itself. The slab was cut from the crystal at rev-vdW-DF2's lattice (a = 5.349 Å), and is 10.7 Å thick, with its lowest 50% of atoms held and Si outermost. In rev-vdW-DF2 it had the lowest surface energy of 18 endings of 9 low-index faces that aren't polar, each in its smallest cell, at chemical potentials midway between those of the film's equilibria with its two neighbouring solids. In rev-vdW-DF2's tests of this slab with Cl, CO and an adatom, a finer k-mesh than the energies' moved an energy of adsorption by up to 0.02 eV (1.6%), a wider cell (where the site was the same) by 0.01 eV (1.2%), and more held layers by 0.09 eV (7.5%), where the percentages are of those energies' mean size.", "method": "Plane-wave PAW DFT in our DFT code. rev-vdW-DF2 made the structures and vibrations, from starts that learned potentials proposed, and r²SCAN+rVV10, optB88-vdW and RPBE are single points on those structures. optB88-vdW is close kin to rev-vdW-DF2, so their agreement shows little. RPBE has no dispersion, so it binds large fragments too weakly, to the slab and to each other. A star marks what is adsorbed. Energies are electronic, with no zero-point energy unless they say so. PET-MAD ran with D3 dispersion. The slab is Co48Si96, with its lowest 72 atoms held, in a cell of 1.49 nm² by 35 Å, with a dipole correction. Its k-mesh is 2×2 shifted for structures and 3×3 shifted for energies, which are extrapolated from a Gaussian smearing of 0.2 eV. Each energy had a search for lower electronic states. rev-vdW-DF2's also tested for a magnet, and the other methods have spin only where it found one. In a bond or a structure the slab's atoms are marked (s) and the layer's (l), and z is from the slab's highest atom under the layer alone. Atoms count as bonded within 1.22 times the sum of their covalent radii plus 0.1 Å, and hollows of different stacking aren't told apart. Wavenumbers are with the slab held still, so by the reduced mass the stretch of a bond to one of its atoms is too low, by up to about half where that atom is much the lighter. The layer is held still too, so the stretch of a heavy atom's bond to one of its light atoms can be several times too low. The layer's copies are spectators, and whatever the equation names is added to them. Every structure has that same count, which stay whole on the slab but are arranged anew, and its energy is taken against the layer alone, as its own search arranged it, which needn't be the lowest way. What is added can squeeze the spectators into the rest of a small cell, which can cost more than on a wide face at this coverage. Only a metal atom that is added, bare or in a complex, may bond to spectators, and not if one of its ligands is their like. Any other bond to one counts as another species, and so as another step. Whether such a layer would form, or last at a process's temperature, isn't tested here. Each reactant and product is at its lowest found, in a cell of its own with the whole layer. But Co(iPr-dad)2* was sought by landing the free molecule, so a lower form may lie behind a barrier. A path may pass through such a form, and the values still count from the given one.", "the_layer_alone_in_rev-vdW-DF2": {"copies_by_their_bonds": {"Cl to 1 Co and 1 Si": 7, "Cl to 1 Si": 1}}, "search": "The learned potential PET-MAD began 32 scans, tried tops in 128 further arrangements of the spectators, and refined the lowest. DFT tried 2 of its lowest paths, and a lower one may exist. Moves between sites, of the spectators too, are taken to be faster than the step.", "known_errors": ["Against 15 barriers of small molecules on Ru, Rh, Ir and NiAl, derived from measurements (three are those of functionals that match molecular beams, one of them RPBE), the mean absolute error was 0.41 eV (46% of the mean size) in rev-vdW-DF2, 0.50 (55%) in r²SCAN+rVV10, 0.35 (39%) in optB88-vdW and 0.16 (18%) in RPBE. On average rev-vdW-DF2 put the 7 from the gas 0.56 eV (77%) too low, the 5 splittings on the surface 0.29 eV (31%) too low and the 3 recombinations 0.28 eV (22%) too high. In rev-vdW-DF2, 29 differences between them of over 0.2 eV (0.87 on average) were 58% off, and 86% had the right sign. So rev-vdW-DF2 missed our pass mark (0.2 eV and 25%, with differences under 50% off and 85% right in sign). RPBE met it. Trends between faces are barely tested. No measured case had a halogen, a precursor or a large ligand, or was on Mo or a silicide.", "In all 26 whole reactions that were checked against tabulated enthalpies (of metal halides, carbonyls and RuO₄), all four methods put the way from the gaseous precursor to the film too far uphill, by a mean 1.6 to 1.9 eV a molecule (47% to 57% of the mean size). Their spread doesn't show this error, and how it's shared among the steps is unknown.", "That check is of clean faces. Among spectators only two values were checked, water's binding among O on Ru and CO's barrier to burning among O on Rh (with 0.44 of a layer, against the measured 0.5), and the mean absolute error was 0.18 eV (20% of the mean size) in rev-vdW-DF2, 0.33 (37%) in r²SCAN+rVV10, 0.18 (21%) in optB88-vdW and 0.27 (30%) in RPBE. These are too few for a pass.", "A lower arrangement may exist. A fragment that is no step's reactant has seldom had such a start.", "Of 161 random states and tops on covered faces, a search twice as long from another seed found one lower by over 0.1 eV for 29 (18%), by 1.12 eV at most, and only a higher one for 25. It found one for 1 of the 2 that had none.", "In 14 random cases with no spin in the narrower cells, VASP's r²SCAN+rVV10 gave the saddles' heights over their two ends within 0.008 eV of this program's on average (1.0% of their mean size), and 0.04 eV at worst."], "outcome": "The top is a saddle that was converged on DFT's forces, with a negative curvature along its mode. DFT relaxations from its two sides gave the structures before and after it. Those could stop at 0.05 eV/Å, so either may be a shelf and no true minimum. It's the highest point of a path of several stages, not all of which DFT followed. The reactants are still whole on both sides of this saddle, so it only changes how they're bound. A further search went on from there towards the products, and its top lies 0.98 eV lower in rev-vdW-DF2.", "top_above_the_reactants_eV": {"covered": {"rev-vdW-DF2": 1.96, "r²SCAN+rVV10": 1.37, "optB88-vdW": 2.02, "RPBE": 1.89, "range": "0.65 eV, 36% of their mean size (0.65 eV without RPBE)"}, "clean": {"rev-vdW-DF2": 0.62, "r²SCAN+rVV10": 0.35, "optB88-vdW": 0.59, "RPBE": 0.52}}, "top_above_the_free_molecule_eV": {"covered": {"rev-vdW-DF2": -0.11, "r²SCAN+rVV10": -0.1, "optB88-vdW": -0.65, "RPBE": 2.01, "range": "2.66 eV, 371% of their mean size (0.55 eV without RPBE)", "signs": "differ, but only by RPBE's"}, "clean": {"rev-vdW-DF2": -0.88, "r²SCAN+rVV10": -1.09, "optB88-vdW": -1.12, "RPBE": 0.93}}, "rise_of_the_top_from_the_clean_face_eV": {"rev-vdW-DF2": 0.77, "r²SCAN+rVV10": 0.99, "optB88-vdW": 0.47, "RPBE": 1.09, "range": "0.62 eV, 75% of their mean size (0.52 eV without RPBE)", "signs": "agree"}, "rates": {"about": "By transition-state theory, at kT/h over the highest in free energy of the top and the two sides, with no tunnelling, diffusion or count of equivalent paths. Where two fragments meet, a constant is per site, and is to be multiplied by both coverages. The adsorbate's atoms vibrate harmonically on a rigid slab, with imaginary modes and those under 50 cm⁻¹ raised to that, which understates the entropy of what is loosely bound. They leave out the layer's own vibrations and the entropy of its arrangements. The products apart have no energy here, so no rise to them is counted.", "°C": [200, 300, 400], "forward": {"rev-vdW-DF2_zero_point_change_to_the_top_eV": -0.06, "rev-vdW-DF2_prefactor_over_the_top_at_300_°C_per_s": "2.6e+13", "log10_rate_constant_per_s": {"rev-vdW-DF2": [-6.9, -3.3, -0.8], "r²SCAN+rVV10": [-0.6, 1.9, 3.6], "optB88-vdW": [-7.6, -3.8, -1.2], "RPBE": [-6.1, -2.7, -0.2], "range": [7.0, 5.7, 4.8], "range_without_RPBE": [7.0, 5.7, 4.8]}}, "from_the_gas": {"about": "Of an ideal gas that is trapped at every collision, and then either leaves or takes this step, on 15 sites a nm². It assumes a free way to where the path begins, which may be a ready hole in the layer, so the real chance may be orders of magnitude lower.", "collisions_per_site_and_s_at_10_Pa": [4400.0, 4000.0, 3700.0], "log10_chance_per_collision_if_the_way_in_is_free": {"rev-vdW-DF2": [-7.8, -7.7, -7.7], "r²SCAN+rVV10": [-7.8, -7.8, -7.7], "optB88-vdW": [-2.0, -3.0, -3.6], "RPBE": [-30.4, -26.4, -23.6], "range": [28.4, 23.4, 20.0], "range_without_RPBE": [5.8, 4.8, 4.1]}}}, "in_rev-vdW-DF2": {"apart": {"Co(iPr-dad)2*": "no bond to the slab; Co to a spectator's Cl"}, "along_the_path": {"before": {"eV_against_the_top_on_the_structures_mesh": -1.75, "parting_Co1–N12_Å": 1.89, "bonded": "it lies clear of the slab; Co to a spectator's Cl"}, "top": {"eV_against_the_top_on_the_structures_mesh": 0.0, "parting_Co1–N12_Å": 1.93, "bonded": "no bond to the slab"}, "after": {"eV_against_the_top_on_the_structures_mesh": -0.5, "parting_Co1–N12_Å": 2.02, "bonded": "Co to 1 Si"}}, "at_the_top": {"bonds_to_the_slab_Å": "none, and the nearest contact is 2.63 Å", "own_bonds_Å": {"C2–C6": 1.53, "C6–C8": 1.53, "Co1–N12": 1.93, "C6–N12": 1.5, "N12–C13": 1.31, "C13–C15": 1.45, "C15–N17": 1.28, "N17–C18": 1.46, "C18–C20": 1.53, "C18–C24": 1.53, "C28–C32": 1.53, "C32–C34": 1.53, "Co1–N38": 1.94, "C32–N38": 1.47, "N38–C39": 1.31, "C39–C41": 1.43, "Co1–N43": 1.92, "C41–N43": 1.31, "N43–C44": 1.48, "C44–C46": 1.53, "C44–C50": 1.53}, "bader_charge_e": 0.6, "bader_charges_e": {"Co1": 0.91, "C2": 0.02, "C6": 0.29, "C8": 0.01, "N12": -1.1, "C13": 0.56, "C15": 0.65, "N17": -1.07, "C18": 0.36, "C20": 0.01, "C24": 0.03, "C28": 0.03, "C32": 0.34, "C34": 0.01, "N38": -1.08, "C39": 0.55, "C41": 0.54, "N43": -1.08, "C44": 0.33, "C46": 0.01, "C50": 0.02}, "work_function_eV": {"the_layer_alone": 5.09, "with_it": 3.67}, "moment_of_the_cell_μB": 1.69, "wavenumbers_cm-1": "137i 37 41 49 56 59 61 63 74 88 90 96 103 119 122 129 139 141 153 174 196 202 211 221 231 241 247 259 268 275 281 285 289 300 319 343 355 368 370 385 403 405 441 453 477 490 491 528 561 580 589 683 701 786 799 821 834 852 853 873 896 902 903 905 911 921 923 929 931 932 937 967 997 1031 1054 1092 1093 1102 1110 1113 1115 1127 1133 1144 1151 1153 1154 1248 1264 1269 1278 1286 1292 1299 1309 1313 1337 1341 1343 1345 1346 1360 1361 1365 1366 1371 1388 1419 1423 1427 1427 1429 1431 1432 1435 1438 1443 1444 1446 1450 1453 1457 1459 1464 1503 1534 1623 2883 2894 2902 2912 2934 2936 2936 2940 2942 2943 2944 2944 2945 3003 3004 3005 3007 3009 3009 3010 3015 3017 3022 3028 3030 3036 3038 3042 3047 3049 3054 3083", "to_the_nearest_spectators_Å": ["H53–Cl(l) 2.62", "H3–Cl(l) 2.72", "H10–Cl(l) 2.81"], "structure_Å": "Co1 0.00 0.00 3.32; C2 -2.91 2.28 3.32; H3 -3.48 2.94 2.65; H4 -3.25 2.47 4.35; H5 -3.16 1.24 3.05; C6 -1.42 2.57 3.17; H7 -1.12 2.30 2.15; C8 -1.11 4.05 3.40; H9 -1.67 4.47 4.25; H10 -1.41 4.62 2.51; H11 -0.04 4.23 3.54; N12 -0.64 1.66 4.06; C13 -0.49 2.08 5.29; H14 -0.85 3.07 5.57; C15 0.13 1.31 6.36; H16 0.37 1.89 7.26; N17 0.35 0.06 6.23; C18 0.97 -0.70 7.32; H19 1.72 -1.34 6.82; C20 1.68 0.11 8.41; H21 2.42 0.80 7.98; H22 2.21 -0.58 9.08; H23 0.97 0.69 9.02; C24 -0.10 -1.63 7.91; H25 0.36 -2.32 8.64; H26 -0.87 -1.04 8.42; H27 -0.58 -2.22 7.12; C28 -3.10 -0.92 5.00; H29 -2.87 -1.51 5.90; H30 -2.66 0.08 5.12; H31 -4.19 -0.82 4.92; C32 -2.55 -1.63 3.76; H33 -2.87 -1.07 2.86; C34 -3.11 -3.05 3.66; H35 -2.69 -3.60 2.81; H36 -2.92 -3.63 4.58; H37 -4.19 -2.99 3.52; N38 -1.08 -1.55 3.76; C39 -0.34 -2.48 4.31; H40 -0.77 -3.39 4.74; C41 1.07 -2.28 4.28; H42 1.75 -3.02 4.70; N43 1.48 -1.16 3.73; C44 2.92 -0.82 3.66; H45 3.17 -0.86 2.58; C46 3.84 -1.76 4.43; H47 4.88 -1.45 4.26; H48 3.75 -2.81 4.10; H49 3.64 -1.71 5.51; C50 3.14 0.62 4.13; H51 3.00 0.70 5.22; H52 4.16 0.94 3.88; H53 2.43 1.31 3.64; Cl(l) 1.65 2.80 1.63; Cl(l) -6.13 2.63 2.15; Cl(l) -3.83 5.74 1.60"}}, "notes": ["The two faces' tops are bound in unlike ways, so their difference includes a change of path.", "In RPBE the reactant lies above the free molecule at this structure, so barriers and rates from that state mean little there."], "run_times": ["a search for a fragment's layers with the learned potential PET-MAD (168 atoms): 7,749 s on 16 vCPUs (AMD EPYC).", "anneals by molecular dynamics, and relaxations with a learned potential, and not DFT (152 atoms): 114 s on one shared H100.", "relaxations with a learned potential, and not DFT (152 atoms): 2 s on one shared H100.", "rev-vdW-DF2 relaxation of a slab in our DFT code, 4 runs (152 atoms): 108 to 217 s each on 16 vCPUs (AMD EPYC, Intel Xeon).", "rev-vdW-DF2 single point on a slab in our DFT code, with a search for lower electronic states, 3 runs (152 atoms): 115 to 1,780 s each on 16 vCPUs (AMD EPYC, Intel Xeon).", "a search for a fragment's poses with the learned potential PET-MAD (197 atoms): 2,518 s on 16 vCPUs (AMD EPYC).", "a search for a step's saddles with the learned potential PET-MAD, 3 runs (197 to 205 atoms): 7,889 to 11,599 s each on 16 vCPUs (AMD EPYC, Intel Xeon).", "a search for a fragment's poses among spectators with the learned potential PET-MAD (205 atoms): 1,116 s on 16 vCPUs (Intel Xeon).", "rev-vdW-DF2 search for a saddle and its ends in our DFT code, with the learned potential PET-MAD choosing the steps, 2 runs (205 atoms): 6,995 to 7,232 s each on 16 vCPUs (AMD EPYC, Intel Xeon).", "r²SCAN+rVV10 single point on a slab in our DFT code, with a search for lower electronic states (152 atoms): 628 s on 16 vCPUs (Intel Xeon).", "optB88-vdW single point on a slab in our DFT code, with a search for lower electronic states (152 atoms): 239 s on 16 vCPUs (Intel Xeon).", "RPBE single point on a slab in our DFT code, with a search for lower electronic states (152 atoms): 83 s on 16 vCPUs (AMD EPYC).", "rev-vdW-DF2 single point on a slab in our DFT code, with a search for lower electronic states (205 atoms): 474 s on 32 vCPUs (AMD EPYC).", "r²SCAN+rVV10 single point on a slab in our DFT code, with a search for lower electronic states (205 atoms): 877 s on 32 vCPUs (AMD EPYC).", "optB88-vdW single point on a slab in our DFT code, with a search for lower electronic states (205 atoms): 744 s on 32 vCPUs (Intel Xeon).", "RPBE single point on a slab in our DFT code, with a search for lower electronic states (205 atoms): 395 s on 32 vCPUs (AMD EPYC).", "rev-vdW-DF2 force constants of an adsorbate by finite differences in our DFT code, 9 runs (205 atoms): 3,023 to 7,716 s each on 16 vCPUs (Intel Xeon)."]}